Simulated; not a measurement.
{"formula": "Rb3NpPu2Se6", "space_group": "C2/m", "property": "relaxed structure and formation energy", "method": {"name": "r²SCAN+rVV10", "program": "dft", "known_error": "On compounds of Pa to Cm in our tests, with or without rVV10, it missed over 50 measured formation enthalpies by 0.07 to 0.08 eV per atom and 147 volumes by 2.2% on average."}, "notes": ["A learned potential took the relaxation's first steps, and DFT finished it. No distortion of lower symmetry was looked for, except any that an order of spins or orbitals brings, so the crystal may be unstable against one.", "The hull is built from a list of measured and predicted phases of these elements, in the same method. Most of those were relaxed by a learned potential and then loosely by DFT, which in a few left the potential's cell as it was.", "In our tests the cohesive energies of Th to Cm missed by up to 1 eV per atom.", "The density takes Pu's mass number as 244.", "A label such as Rb1 counts that element's sites, in the structure's order.", "The formation energy is relative to bcc Rb, α-Np, distorted δ-Pu (not its usual form, antiferromagnetic in r²SCAN+rVV10, unlike the real metal) and trigonal Se.", "Our list of phases has no other structure of this formula, so none was compared.", "A partly filled 5f shell has several states in r²SCAN, and a calculation can end in one that is up to 0.1 eV per atom above the lowest, with another gap and another ranking of the magnetic orders.", "The moments on neptunium and plutonium are the spins alone, without the orbital moment, which opposes the spin and is usually as large or larger. The real moments on neptunium and plutonium, and their order, may be quite different, or they may vanish. With five 5f electrons plutonium's real moment is about 1 μB at most, and with six it is zero, so a larger spin here doesn't mean a larger real moment.", "Neptunium and plutonium have no stable isotopes, so this crystal is radioactive.", "r²SCAN+rVV10 can choose the wrong magnetic order, or give one to a crystal that really has none."], "caution": "Some of these results are doubtful; see the notes after them.", "values": {"formation_energy_eV_per_atom": -1.818, "energy_above_hull_meV_per_atom": 0, "cohesive_energy_eV_per_atom": 4.4, "band_gap_eV": 0.66, "gap_is_direct": false, "least_direct_gap_eV": 0.72, "density_g_per_cm3": 6.32, "volume_Å3_per_atom": 31.84, "magnetic_order": "ferromagnetic", "kind_of_order_is_decided_in_this_method": false, "net_moment_μB_per_formula_unit": 14.0, "dimensions_of_bonding": 3, "is_polar": false, "nearest_neighbours_Å": {"Pu–Se": 2.94, "Np–Se": 2.95, "Rb–Se": 3.42}, "neighbours": {"Rb1": "6 Se (2 at 3.42 and 4 at 3.43 Å) [RbSe₆ octahedron, angles 78 to 102°]", "Rb2": "6 Se (2 at 3.43 and 4 at 3.44 Å) [RbSe₆ octahedron, angles 78 to 102°]", "Np": "6 Se (4 at 2.95 and 2 at 2.96 Å) [NpSe₆ octahedron, angles 86 to 94°]", "Pu": "6 Se (2 at 2.94, 2 at 2.95 and 2 at 2.96 Å) [PuSe₆ octahedron, angles 85 to 95°]", "Se1": "2 Pu at 2.95 Å, 1 Np at 2.96 Å and 3 Rb (1 at 3.42 and 2 at 3.44 Å)", "Se2": "2 Pu at 2.94 and 2.96 Å, 1 Np at 2.95 Å and 3 Rb (2 at 3.43 and 1 at 3.44 Å)"}, "lowest_mixture_of_other_formulas": [{"formula": "RbPuSe2", "space_group": "R-3m", "share_of_atoms": 0.667, "formation_energy_eV_per_atom": -1.82, "structure_is_by_analogy": true}, {"formula": "RbNpSe2", "space_group": "R-3m", "share_of_atoms": 0.333, "formation_energy_eV_per_atom": -1.794, "structure_is_from": "Alexandria"}], "energy_above_that_mixture_meV_per_atom": -6}, "structure": {"cell": {"a": 7.465, "b": 13.029, "c": 8.247, "beta": 107.68}, "sites": [["Rb", "2a", 0, 0, 0], ["Rb", "4g", 0, 0.3331, 0], ["Np", "2d", 0, 0.5, 0.5], ["Pu", "4h", 0, 0.1666, 0.5], ["Se", "4i", 0.2319, 0, 0.7001], ["Se", "8j", 0.2337, 0.3336, 0.6999]], "relaxed_in": "r²SCAN+rVV10", "before_relaxation": {"source": "a calculated one from the Alexandria database", "space_group": "C2/m", "cell": {"a": 7.463, "b": 12.926, "c": 8.339, "beta": 107.36}, "sites": [["Rb", "2a", 0, 0, 0], ["Rb", "4g", 0, 0.3325, 0], ["Np", "2d", 0, 0.5, 0.5], ["Pu", "4h", 0, 0.1666, 0.5], ["Se", "4i", 0.2353, 0, 0.6948], ["Se", "8j", 0.2297, 0.3352, 0.6946]]}}, "notes_on_the_results": {"notes": ["Through its 6 Se, Np shares edges with 6 Pu. Through its 6 Se, Pu shares edges with 3 Np and 3 Pu. That count leaves out Rb.", "The magnetic order is undecided, since the states that were compared may fill their orbitals differently.", "The band gap is indirect, from the zone-boundary point k = (0.5, 0.5, −0.5) to the zone-boundary point k = (0, 0, 0.5). Both edges of the gap belong to the majority spin. The least direct gap within one spin lies at Γ. r²SCAN puts the filled 5f levels of neptunium and plutonium too high and the empty ones too low, so the real gap may be much wider than r²SCAN's. Here k is in the reciprocal axes of the conventional cell.", "Its bands and formation energy have no values with spin–orbit coupling, since the further runs for that didn't find the crystal's gap again, even without the coupling. In r²SCAN+rVV10 their gaps are 0.36 eV with it and none without it, on their own k-mesh."]}, "run_times": {"relaxation_and_ground_state": ["The learned potential PET-OMat, first guess at the structure, which DFT may not use (12 atoms): 7 s on 4 vCPUs (Intel Xeon).", "r²SCAN+rVV10 single point, 6 runs (12 atoms, spin-polarised): from 2.4 min (32 k-points, light settings) to 16 min (3×3×3 k-mesh) on 4 vCPUs, summing to 38 min.", "r²SCAN+rVV10 single point, 17 runs (spin-polarised): from 59 s (24 atoms, 16 k-points, light settings) to 44 min (24 atoms, 54 k-points) on 16 vCPUs, summing to 2.0 h.", "r²SCAN+rVV10 single point (24 atoms, 54 k-points, spin-polarised): 9.5 min on 32 vCPUs (Intel Xeon).", "r²SCAN+rVV10 relaxation, with its SCF unconverged, 4 runs (spin-polarised): from 2.2 min (12 atoms, 63 k-points) to 5.5 min (24 atoms, 54 k-points) on 16 vCPUs (AMD EPYC), summing to 14 min.", "r²SCAN+rVV10 relaxation, 2 runs (12 atoms, spin-polarised): 9.9 min (96 k-points, 5 steps) and 20 min (63 k-points, 6 steps) on 16 vCPUs.", "r²SCAN+rVV10 relaxation, 3 runs (24 atoms, spin-polarised, 4 steps): from 14 min (32 k-points) to 48 min (54 k-points) on 32 vCPUs, summing to 98 min.", "r²SCAN+rVV10 single point with band energies, 4 runs (12 atoms, spin-polarised): from 2.0 min (40 k-points, bands at 16 k-points) to 20 min (96 k-points, bands at 35 k-points) on 16 vCPUs, summing to 52 min.", "r²SCAN+rVV10+SOC single point with band energies, 2 runs (12 atoms, 40 k-points): 12 min (with a search for the band edges over many further k-points) and 14 min (bands at 16 k-points) on 16 vCPUs.", "Together these used 125 vCPU-hours."]}}